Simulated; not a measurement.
{"formula": "C22H24O16Sm2", "space_group": "P-1", "property": "refractive index and optical absorption", "method": {"name": "r²SCAN+rVV10 by independent particles, moved to HSE06's gap, without excitons, local fields, phonons or spin–orbit coupling", "program": "our DFT code"}, "notes": ["Local fields would lower the index and the absorption most for light polarised perpendicular to its layers. In our tests on four layered semiconductors, that index less the one within the layers was 0.2 to 0.6 too high, so a large birefringence may be half the real one, and a small one many times too small or of the wrong sign. The 4f electrons of Sm are held in the core, so every transition from or to them is missing, and the real crystal can absorb light below these onsets.", "Coordinates of k are in the reciprocal axes of the conventional cell.", "The remaining notes are on the crystal's structure and ground state.", "Sm is calculated as trivalent, with its 4f electrons held in the core, so their moment and levels are left out. Its PAW file is pslibrary's, regenerated with an added f projector that was set by agreement with VASP.", "Sm's empty 4f level may really lie below the conduction band, and narrow the gap.", "The gap in r²SCAN+rVV10 is usually too narrow, unless a real 4f level lies inside it."], "caution": "The crystal's structure or ground state is in some doubt; see the notes after the results.", "structure": {"cell": {"a": 6.776, "b": 10.096, "c": 10.38, "alpha": 90.84, "beta": 107.31, "gamma": 111.99}, "sites": [["Sm", "2i", 0.2417, 0.4107, 0.0795], ["H", "2i", 0.0734, 0.667, 0.6853], ["H", "2i", 0.0868, 0.8587, 0.1273], ["H", "2i", 0.0937, 0.8661, 0.3456], ["H", "2i", 0.1136, 0.4016, 0.5682], ["H", "2i", 0.1383, 0.5939, 0.4178], ["H", "2i", 0.2143, 0.7519, 0.122], ["H", "2i", 0.2354, 0.8406, 0.5888], ["H", "2i", 0.224, 0.121, 0.9878], ["H", "2i", 0.3272, 0.655, 0.6776], ["H", "2i", 0.3596, 0.3252, 0.4522], ["H", "2i", 0.4313, 0.0562, 0.7645], ["H", "2i", 0.4215, 0.2361, 0.9502], ["C", "2i", 0.0224, 0.4711, 0.5683], ["C", "2i", 0.1614, 0.5954, 0.6875], ["C", "2i", 0.1228, 0.1127, 0.2377], ["C", "2i", 0.1839, 0.9607, 0.4227], ["C", "2i", 0.194, 0.543, 0.8234], ["C", "2i", 0.2172, 0.097, 0.3837], ["C", "2i", 0.2623, 0.9465, 0.5591], ["C", "2i", 0.3324, 0.219, 0.4819], ["C", "2i", 0.3735, 0.0677, 0.6577], ["C", "2i", 0.4101, 0.2046, 0.6191], ["C", "2i", 0.4709, 0.6642, 0.278], ["O", "2i", 0.0389, 0.0051, 0.1479], ["O", "2i", 0.0619, 0.5368, 0.8893], ["O", "2i", 0.0686, 0.7589, 0.1023], ["O", "2i", 0.1315, 0.2373, 0.2138], ["O", "2i", 0.3488, 0.2153, 1.0206], ["O", "2i", 0.3515, 0.5002, 0.8739], ["O", "2i", 0.4146, 0.6784, 0.1505], ["O", "2i", 0.4221, 0.5412, 0.3137]], "relaxed_in": "r²SCAN+rVV10", "starting_structure": "a measured one from the Crystallography Open Database"}, "values": {"refractive_index_at_long_wavelengths": 1.71, "electronic_permittivity": 2.92, "refractive_index_at_589_nm": 1.74, "refractive_index_at_589_nm_by_polarisation": {"at 10° from a": 1.58, "at 31° from b": 1.81, "at 41° from c": 1.83}, "birefringence_at_long_wavelengths": 0.22, "birefringence_at_589_nm": 0.253, "abbe_number": 27, "onset_of_direct_absorption_at_1_per_μm_eV": 4.65, "onset_above_band_gap_eV": 0.11, "onset_of_direct_absorption_at_10_per_μm_eV": 4.68, "direct_absorption_at_589_nm_per_μm": 0, "efficiency_of_an_ideal_solar_cell_0.5_μm_thick_by_direct_absorption_percent": 0.0}, "ground_state": {"method": "r²SCAN+rVV10", "program": "our DFT code", "energy_above_hull_meV_per_atom": 113, "magnetic_order_without_4f_moments": "none"}, "notes_on_the_results": {"notes": ["Every transition is moved up by 0.81 eV, which makes the least direct gap 4.65 eV, as in HSE06. The band gap in HSE06 is 4.54 eV, and without phonons nothing is absorbed between the two.", "The transition across r²SCAN+rVV10's least direct gap, at a point near k = (−0.52, 0.54, 0.18), is forbidden or nearly so: its Kane energy 2|p|²/m is under 0.01 eV. The first transition at that point whose mean Kane energy is 1 eV or more lies 0.39 eV higher. But absorption is strong just above that gap, so the transition across the least direct gap doesn't describe the edge.", "Some polarisation reaches 1 per μm at 4.65 eV, and at 4.94 eV all of them do, a spread of 0.29 eV. The first polarisation lies at 35° from b and the last at 9° from a, 81° apart.", "Up to 12 eV, the mean ε₂, smoothed, has peaks of 3.1 at 5.3 eV, 3.4 at 5.7 eV, 1.8 at 7.3 eV and 1.7 at 9.5 eV.", "The onsets share the error of HSE06's gap. In our tests on crystals other than halides to which it gave 4 to 6 eV, HSE06 missed 14 measured band gaps by 0.4 eV on average, nearly always too narrow, and 28 edges of absorption by as much, either way.", "The remaining notes are on the crystal's structure and ground state.", "The crystal's relaxation moved far from the starting structure.", "Its volume ends 5% smaller than in the measured structure from which it began. The calculation leaves out thermal and zero-point expansion."], "on_the_method": {"known_error": "We have no test with 4f electrons held in the core, and in our tests on 54 other crystals with direct gaps over 1.2 eV, it missed the refractive index measured below the gap by 3% on average."}}, "run_times": {"this_property": ["Our DFT code, HSE06 single point with band energies (64 atoms, 12 k-points, bands at 7 k-points): 5.5 min on 32 vCPUs (AMD EPYC).", "Our DFT code, r²SCAN+rVV10 single point with independent-particle optics, 2 runs (64 atoms, 36 k-points): 54 s (1 k-point for the optics, 106 empty bands) and 14 min (162 empty bands) on 16 vCPUs (AMD EPYC).", "Together these used 7.0 vCPU-hours."]}}